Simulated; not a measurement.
{"formula": "ZrMn4Si2", "space_group": "P4_2/mnm", "property": "magnetic moments under pressure", "method": {"name": "r²SCAN, from cells of slightly less and more volume with the shape and atoms relaxed, at 0 K", "program": "dft", "known_error": "In our tests of r²SCAN on three strongly magnetic metals, the net moment's fall with pressure was within 12% of the measured one in two of them, but three times too small in YFe₂, and in 29 crystals whose d ln m/d ln V was 1 or more, another meta-GGA found no magnetic order in half, and typically differed by a factor of two in the rest."}, "notes": ["r²SCAN can give V, Cr or Mn moments that are too large, or that the real metal lacks, and may then make it far too soft. In one test, on ten metals in which a third or more of the atoms were of those elements and had at least 1 μB, three bulk moduli were 24 to 43% below the measured ones, and the rest within 18%.", "The remaining notes are on the crystal's structure and ground state.", "r²SCAN can give a metal moments that are too large, or that the real one lacks, and can choose the wrong order."], "caution": "Some of these results are doubtful; see the notes after them.", "structure": {"cell": {"a": 7.174, "c": 3.857}, "sites": [["Zr", "2a", 0, 0, 0], ["Mn", "8i", 0.1515, 0.5954, 0], ["Si", "4f", 0.2909, 0.2909, 0]], "relaxed_in": "r²SCAN", "starting_structure": "a calculated one, made by putting other elements into a structure from the Materials Project or the Crystallography Open Database and relaxing it with the learned potential PET-OMat"}, "values": {"log_moment_slope_with_log_volume": 1.48, "hydrostatic_bulk_modulus_GPa": 110}, "ground_state": {"method": "r²SCAN", "program": "dft", "energy_above_hull_meV_per_atom": 39, "magnetic_order": "antiferromagnetic"}, "notes_on_the_results": {"notes": ["With 2% less and more volume (steps of 0.02 in ln V), and the shape and atoms relaxed, in the same magnetic order, the pressure changes by +2.33 and −2.07 GPa, which is a bulk modulus of 110 GPa. Each 1% of volume changes a by 0.35% and c by 0.30%.", "The integral of the spin density's size, which is 1.84 μB per atom, changes by −2.97% when squeezed and by +2.94% when stretched, so d ln m/d ln V is 1.48.", "Its elastic constants didn't settle whether the structure is mechanically stable, and these results are for it with its symmetry kept."]}, "run_times": {"this_property": ["r²SCAN relaxation in a fixed cell, 7 runs (14 atoms, 448 k-points, spin-polarised): from 21 s (1 step) to 65 s (3 steps) on 16 vCPUs, summing to 4.5 min."]}}